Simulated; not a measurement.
{"film": "Ir", "face": "Ir(111)", "precursor": "Ir(CH2CHCH2)3", "co_reactants": ["O3", "H2"], "about": "A calculated cycle of thermal atomic layer deposition (ALD), in growth on one face of the film itself, so it says nothing of nucleation on another material. Its values are calculated, and use a measurement only where they say so. The precursor and the process may never have been tried, and volatility wasn't calculated. * marks an adsorbed species, (g) a gas and (s) a solid. Formulas show which atoms are joined, and no multiple bonds.", "caveat": "In rev-vdW-DF2's tests of this slab with Cl, CO and an adatom, a finer k-mesh than the energies' moved an energy of adsorption by up to 0.02 eV (1.0%), a wider cell (where the site was the same) by 0.05 eV (2.3%), and more held layers by 0.06 eV (2.9%), where the percentages are of those energies' mean size.", "series": ["Thermal ALD on Ir(111) with O3 and then H2, in which the metal's precursor changes", "Thermal ALD on Ir(111) from Ir(CH2CHCH2)3, in which the co-reactant changes", "Thermal ALD from Ir(CH2CHCH2)3 and O3 and then H2, in which the film or its face changes"], "conditions": "Ir(CH2CHCH2)3 at 10 Pa for 2 s, then O3 at 100 Pa for 10 s, then H2 at 100 Pa for 10 s, each followed by 5 s in vacuum.", "method": {"slab": "The slab was cut from the crystal at rev-vdW-DF2's lattice (a = 3.859 Å), and is 11.1 Å thick, with its lowest 67% of atoms held.", "dft": "Plane-wave PAW DFT in our DFT code. Each adsorbed fragment and each step was calculated alone on a slab about 11 to 14 Å wide. Learned potentials proposed poses and paths, and rev-vdW-DF2 gave the structures and the adsorbates' harmonic vibrations. r²SCAN+rVV10, optB88-vdW and RPBE are single points on those. optB88-vdW is close kin to rev-vdW-DF2, so their agreement shows little. RPBE has no dispersion, and can leave a molecule unbound on those structures, which acts as a false barrier to its landing, so its kinetics means little for bulky precursors.", "network": "The steps were listed by rule: the loss of each ligand, the scissions of small fragments, chosen transfers of H and of ligands, and the ways to volatile products. A step outside that list may be faster. A metal complex or silane that any of our cycles doses is taken only in the pose in which it lands, even where a step makes it on the face. Some have a form that is lower by 0.2 to about 2 eV, so such a step can be far too slow. A larger ligand breaks down only by the one or two routes that a rough search with the learned potential PET-MAD found easiest, and takes H in one order. That choice matters: for one Ru precursor, adding other cycles' carbon fragments cut the growth 7 to 600 times, and the precursor's own deposition thousands of times.", "rates": "Harmonic transition-state theory, on the adsorbates' own modes less a saddle's lowest, with those under 50 cm⁻¹ raised to that, and ideal gases with their full entropy. There's no tunnelling, and equivalent paths count once. Diffusion and a molecule's landing in its adsorbed state are assumed to have no barrier. An atom joins or leaves a solid, with no barrier, as a bare adatom. On a flat face a lone one usually lies well above the solid, so the last ligand may leave more easily at a real step or island. A metal atom can also do so with one of the face's O, as at a kink, and in a further run with one halogen. Either can give etching, which may or may not be real. Where DFT's layers of a compound film's own elements, or of Al or Zn, gather into islands, atoms also pass straight between those and the solids, which can speed etching as well as growth, though a step's values are a lone adatom's. Other atoms first have to leave theirs.", "simulation": "Our own mean-field rate equations, with 15 sites a nm² and nothing fitted to measurements, ran from the clean face for up to 100 cycles. Residues can go on building up for thousands, so even a growth that isn't marked as still changing may later fall, or stop. By-products never return, one with a metal, Si or B but no C or H leaves no faster than its vapour pressure in that functional allows (where it isn't also a reactant, and the calculated solids and 100 Pa of O2 can make it up; RPBE's is often many powers of ten above the others', and can give false etching), and the face keeps its structure. In a cycle, residues stay on top and block the face, and a solid that their chemical potentials favour is only noted. The precursor was also run by itself, on the steps that all its cycles on this face share, and once more with its metal's carbides, nitrides, oxides and phosphides free to grow and one atomic layer of the film within reach. Any carbon of its own can also become graphite, with no barrier, in a third such run, and in no other. In those three its own O, and its N except on a nitride, are crowded as its other fragments are. No other solid has a surface of its own, so the model can miss the growth of an oxide that ends a real window. The cycles ended sooner only where they repeated exactly, or were very slow to integrate. Any others are marked as still changing if their deposit varied by over 5% plus 0.005 atoms a nm² in the last 30, unless they swing. A swing's mean can depend on the time steps. Bare foreign adatoms that are under 1e-20 a site name no solid, unless the face also holds islands of them, or bare carbon chains.", "crowding": "A fragment's binding weakens as in DFT's layers of it, or of one with the same two or more atoms other than H, and steeply beyond the densest, which a small cell can make too sharp for a large ligand. Any other, and NH3, is raised by the layer's spreading pressure times its van der Waals footprint, and if it's volatile by at most its binding. Any attraction in DFT's layers is left out, unless single atoms gather into islands. A gas with a calculated vapour pressure counts as volatile above 1e-4 Pa, a sharp switch that can itself start or stop the growth. Only this cycle's own layers lend their curves, so another cycle on this face may crowd the same fragment differently. A molecule that may lie on top of the layer takes almost no room, so one that evaporates slowly can pile up past a layer. A metal complex's saddle is raised as its reactants are, and any other by the mean of its two sides. There are no hydrogen bonds between unlike species, so NH3 and H2O are hindered too much. In 5678 of our rev-vdW-DF2 calculations of a fragment or a saddle in a layer of another, made after this rule was chosen, the mean rise was 0.52 eV, and 0.80 eV by this rule, whose mean error was 0.50 eV (77% of the rises' mean size). 40% of those layers were of O, CO, Cl or F, and 75% on pure metals. A full layer can jam, since a step's products need their whole size in it, which can give a false lack of growth. Growth can be very sensitive to those sizes: making one residue 7% smaller cut one cycle's a hundredfold, and giving fragments that differ only in H their own sizes, in place of one, moved some onsets by over 200 K, in several functionals alike. The model also assumes that H crowds only H, that bare metal atoms crowd only each other, that a co-reactant's own O, N, halogen, Si, B, Al or Zn species crowd only each other (but for O beside a halide or oxide precursor), and that all the rest crowd each other. In DFT's layers those groups do crowd each other. The assumption stands in for a real layer's defects and for reactions on top of it, so the groups' amounts can add up to more than a real face holds. One further run has a single group. Where a layer was calculated in two cells, and its lone fragment binds more strongly in the wider one than in the narrower, that gain is left out, as is any smaller repulsion."}, "checks_against_measurements": ["This model missed our pass mark against published processes (70% of each outcome right, and temperatures within 50 K, better than guessing their median and 75% in order). So did an earlier version, whose cases guided its changes. It ran at its own doses, on flat faces, and is fitted to no case, but wasn't built blind to any. Growth counted, self-limited or not, at any temperature that the paper tried, unless one foreign solid stayed favoured. The figures are rev-vdW-DF2's. Its new cases are too few for a pass. Of 6 processes that grew the metal, it grew it in 3, but all of those are just old cases with one more dose. In 6 that grew an oxide or a nitride, it grew no metal, but nothing else either. For 7 precursors, its temperatures of decomposition were a mean 219 K from the published ones (42% of the absolute temperature; +162 K with its sign), or 120 K (23%; +40 K) if their carbon can become graphite, against 85 K for guessing their median. Many of the published ones are only upper bounds, and one is disputed. On the old cases, which are no test of the changes, it grew the metal in 19 of the 24 that did (RPBE in 4, and rev-vdW-DF2 in 2 if every adsorbate crowds every other), and wrongly in 3 of the 11 that didn't. It was off by 78 K (16%; +58 K) in 18 lowest reported temperatures of growth, against 47 K for guessing, and by 267 K (50%; +255 K) in 8 of decomposition, or 126 K (24%; +37 K) with graphite, against 86 K. Temperatures outside 50 to 650 °C count as those ends, and without graphite 9 of the 15 precursors didn't decompose below 650 °C. Most of the processes that grew the metal burn the ligands of Ru, Rh or Ir, and none confirms the model's growth from a chloride, or of a silicide or an aluminide.", "Against the tabulated enthalpies of 26 whole reactions of 12 precursors (halides, carbonyls and RuO₄), for each molecule of precursor, the mean absolute error was 1.57 eV (47% of the mean size) in rev-vdW-DF2, 1.59 (47%) in r²SCAN+rVV10, 1.94 (57%) in optB88-vdW and 1.76 (52%) in RPBE. Every one was too far uphill in every method, so the methods' spread doesn't show this error. VASP repeated three of them in all but RPBE, and was a further 0.05 to 0.36 eV uphill (2% to 13% of the error). In rev-vdW-DF2, 93 differences between them of over 0.3 eV (5.1 on average) were 15% off, and 95% had the right sign. So rev-vdW-DF2 missed our pass mark (0.5 eV and 15%). For 3 that burn two precursors' ligands, the mean absolute error was 5.53 eV (8.9% of the mean size) in rev-vdW-DF2, 4.46 (7.1%) in r²SCAN+rVV10, 5.67 (9.1%) in optB88-vdW and 4.88 (7.8%) in RPBE. So rev-vdW-DF2 missed our pass mark (the same).", "Against 15 barriers of small molecules on Ru, Rh, Ir and NiAl, derived from measurements (three are those of functionals that match molecular beams, one of them RPBE), the mean absolute error was 0.41 eV (46% of the mean size) in rev-vdW-DF2, 0.50 (55%) in r²SCAN+rVV10, 0.35 (39%) in optB88-vdW and 0.16 (18%) in RPBE. On average rev-vdW-DF2 put the 7 from the gas 0.56 eV (77%) too low, the 5 splittings on the surface 0.29 eV (31%) too low and the 3 recombinations 0.28 eV (22%) too high. In rev-vdW-DF2, 29 differences between them of over 0.2 eV (0.87 on average) were 58% off, and 86% had the right sign. So rev-vdW-DF2 missed our pass mark (0.2 eV and 25%, with differences under 50% off and 85% right in sign). RPBE met it. Trends between faces are barely tested. No measured case had a halogen, a precursor or a large ligand, or was on Mo or a silicide.", "Against 9 binding energies of H, O and small molecules on Ru, Rh and Ir, derived from measurements, the mean absolute error was 0.33 eV (29% of the mean size) in rev-vdW-DF2, 0.49 (43%) in r²SCAN+rVV10, 0.33 (29%) in optB88-vdW and 0.29 (25%) in RPBE. In rev-vdW-DF2, all of them were too strong. RPBE's error is mostly that of NH₃ and two alkanes, which it binds too weakly or not at all. In rev-vdW-DF2, 7 differences between them of over 0.2 eV (0.61 on average) were 25% off, and 100% had the right sign. So rev-vdW-DF2 missed our pass mark (0.2 eV and 25%, with differences under 50% off and 85% right in sign). Trends between faces are barely tested. No measured case had a halogen, a precursor or a large ligand, or was on Mo or a compound."], "this_network": {"fragments": 65, "steps": {"with a saddle": 129, "with no saddle on their lowest proposed path": 1, "with an estimated top": 5, "left out for want of a value": 1}, "layers": 11, "left_out": ["CH3CH* + O* → CH3C* + OH*"]}, "how_steps_are_given": "Each functional's list is the reaction energy and the barrier (electronic, in eV), and log10 of the rate constant per second at 200, 300 and 400 °C. All are for the bare face, and count from reactants that lie apart, so crowding changes them. A rate is the constant times each reactant's coverage, and a landing's is for one site at its dose's pressure. The bonds and the prefactor are rev-vdW-DF2's, and the prefactor goes with the electronic barrier at 300 °C. The lists of fastest steps rank only scissions, chosen transfers and desorption, and not additions or most other reverse steps, which may be faster.", "cycle": {"simulation": "rev-vdW-DF2's at 250 °C", "outcome": "self-limited growth", "its last cycle's balance for each Ir atom, to two figures, without traces but with side reactions, which an endless supply of gas can make huge": "Ir(CH2CHCH2)3(g) + 730000 O3(g) + 4 H2(g) → Ir(s) + 0.059 CH2CCH2(g) + 8.8 CO2(g) + 1.1e+06 O2(g) + 11 H2O(g)", "route": "One closed route along that cycle's net flows, for one unit of Ir. Others run beside it, so its net reaction needn't be the balance. On balance this route takes up no H2.", "net": {"reaction": "Ir(CH2CHCH2)3(g) + 51/2 O3(g) → Ir(s) + 9 CO2(g) + 51/2 O2(g) + 15/2 H2O(g)", "electronic energy, and free energy at 200, 300 and 400 °C with each gas at 1 bar, in eV": {"rev-vdW-DF2": [-88.22, -98.45, -100.68, -102.86], "r²SCAN+rVV10": [-100.27, -110.5, -112.73, -114.9], "optB88-vdW": [-89.44, -99.66, -101.89, -104.07], "RPBE": [-91.53, -101.75, -103.99, -106.16]}, "agreement": "The functionals agree on the sign at 300 °C, where they differ by up to 12.05 eV, or 11% of its mean size.", "by_other_methods": {"about": "Enthalpy at 298 K, partly from measurement. The gases and the solid's free atoms are in each method, in Gaussians, with rev-vdW-DF2's vibrations. The atoms condense by their elements' measured enthalpies of sublimation (CRC Handbook, 2000), and a compound forms from its elements in rev-vdW-DF2. It has no spin–orbit coupling, whose lowering of a heavy atom would put deposition further downhill. No rate or simulation uses it. Against the tabulated enthalpies of 12 reductions of gaseous halides and oxides by H₂, the mean absolute error was 0.46 eV (20% of the mean size) in ωB97M-V, 0.55 (23%) in ωB97M(2) and 0.35 (15%) in CCSD(T). So ωB97M-V missed our pass mark (0.5 eV and 15%). On the 26 reactions by which the slabs' methods were checked, the mean absolute error was 0.72 eV (21% of the mean size) in ωB97M-V, 0.85 (25%) in ωB97M(2) and 0.32 (9.4%) in CCSD(T). On the 3 that burn ligands, the mean absolute error was 1.68 eV (2.7% of the mean size) in ωB97M-V, 1.68 (2.7%) in ωB97M(2) and 0.32 (2.1%) in CCSD(T) (on the 1 that gave a value). No scored case had Rh or Ir.", "enthalpy_at_25_°C_eV": {"CCSD(T)": -97.44, "ωB97M-V": -105.14, "ωB97M(2)": -103.55}}}, "doses": [{"dose": "Ir(CH2CHCH2)3", "sum": "Ir(CH2CHCH2)3(g) → Ir(s) + 3 CHCHC* + 9/2 H2(g)", "steps": [{"step": "Ir(CH2CHCH2)3(g) → Ir(CH2CHCH2)3*", "rev-vdW-DF2": [-1.47, 0.0, 3.7, 3.6, 3.6], "r²SCAN+rVV10": [-1.8, 0.0, 3.7, 3.6, 3.6], "optB88-vdW": [-1.54, 0.0, 3.7, 3.6, 3.6], "RPBE": [0.05, 0.05, -2.1, -1.9, -1.8]}, {"step": "Ir(CH2CHCH2)3* → Ir(CH2CHCH2)2* + CH2CHCH2*", "note": "Its top isn't a converged saddle, but is held where a learned potential's was.", "rev-vdW-DF2": [-3.04, 0.26, 10.5, 10.9, 11.2], "r²SCAN+rVV10": [-3.44, 0.1, 12.3, 12.3, 12.4], "optB88-vdW": [-2.91, 0.38, 9.3, 9.9, 10.3], "RPBE": [-2.09, 1.09, 1.7, 3.6, 5.0], "log10_prefactor": 13.2}, {"step": "Ir(CH2CHCH2)2* → Ir(CH2CHCH2)(CH2CHCH)* + H*", "rev-vdW-DF2": [-0.34, 0.4, 9.6, 10.1, 10.5], "r²SCAN+rVV10": [-0.47, 0.34, 10.3, 10.7, 11.0], "optB88-vdW": [-0.29, 0.51, 8.4, 9.2, 9.7], "RPBE": [-0.25, 0.5, 8.5, 9.2, 9.8], "bonds_at_the_saddle": "C–H 1.48 Å", "log10_prefactor": 13.7}, {"step": "Ir(CH2CHCH2)(CH2CHCH)* → Ir(CH2CHCH2)* + CH2CHCH*", "rev-vdW-DF2": [0.07, 0.47, 8.6, 9.5, 10.1], "r²SCAN+rVV10": [0.1, 0.56, 7.7, 8.7, 9.5], "optB88-vdW": [0.12, 0.48, 8.5, 9.4, 10.1], "RPBE": [-0.21, 0.3, 10.5, 11.1, 11.5], "bonds_at_the_saddle": "Ir–C 2.75 Å", "log10_prefactor": 13.7}, {"step": "Ir(CH2CHCH2)* → Ir(CH2CCH2)* + H*", "rev-vdW-DF2": [0.36, 0.97, 3.1, 4.7, 5.8], "r²SCAN+rVV10": [0.31, 0.95, 3.4, 4.9, 5.9], "optB88-vdW": [0.42, 1.07, 2.0, 3.7, 5.0], "RPBE": [0.82, 1.42, -1.7, 0.7, 2.4], "bonds_at_the_saddle": "C–H 1.49 Å", "log10_prefactor": 13.2}, {"step": "Ir(CH2CCH2)* → Ir* + CH2CCH2*", "rev-vdW-DF2": [0.14, 0.57, 6.7, 7.7, 8.5], "r²SCAN+rVV10": [0.12, 0.61, 6.2, 7.4, 8.2], "optB88-vdW": [0.17, 0.56, 6.7, 7.8, 8.5], "RPBE": [0.26, 0.69, 5.4, 6.7, 7.6], "bonds_at_the_saddle": "Ir–C 2.68 Å", "log10_prefactor": 12.7}, {"step": "CH2CHCH2* → CH2CHCH* + H*", "rev-vdW-DF2": [-0.1, 0.47, 8.6, 9.2, 9.7], "r²SCAN+rVV10": [-0.18, 0.43, 9.0, 9.6, 10.0], "optB88-vdW": [-0.02, 0.59, 7.3, 8.2, 8.8], "RPBE": [-0.01, 0.57, 7.5, 8.3, 8.9], "bonds_at_the_saddle": "C–H 1.47 Å", "log10_prefactor": 13.3}, {"step": "CH2CCH2* → CH2CCH* + H*", "rev-vdW-DF2": [-0.16, 0.41, 9.6, 10.2, 10.6], "r²SCAN+rVV10": [-0.2, 0.37, 10.0, 10.5, 10.8], "optB88-vdW": [-0.1, 0.5, 8.6, 9.3, 9.8], "RPBE": [-0.1, 0.47, 8.9, 9.6, 10.1], "bonds_at_the_saddle": "C–H 1.45 Å", "log10_prefactor": 13.7}, {"step": "CH2CHCH* → CH2CHC* + H*", "times": "2", "rev-vdW-DF2": [-0.2, 0.31, 10.7, 11.1, 11.4], "r²SCAN+rVV10": [-0.25, 0.27, 11.2, 11.5, 11.8], "optB88-vdW": [-0.16, 0.38, 10.0, 10.6, 11.0], "RPBE": [-0.17, 0.35, 10.4, 10.9, 11.2], "bonds_at_the_saddle": "C–H 1.50 Å", "log10_prefactor": 13.9}, {"step": "CH2CCH* → CH2C* + CH*", "rev-vdW-DF2": [-0.63, 0.81, 4.8, 6.3, 7.3], "r²SCAN+rVV10": [-0.77, 0.75, 5.4, 6.8, 7.7], "optB88-vdW": [-0.58, 0.85, 4.3, 5.9, 7.0], "RPBE": [-0.63, 0.81, 4.8, 6.3, 7.3], "bonds_at_the_saddle": "C–C 2.22 Å", "log10_prefactor": 13.4}, {"step": "CH2CHC* → CHCHC* + H*", "times": "2", "rev-vdW-DF2": [0.11, 0.71, 6.8, 7.9, 8.7], "r²SCAN+rVV10": [0.0, 0.63, 7.6, 8.6, 9.3], "optB88-vdW": [0.18, 0.81, 5.6, 7.0, 7.9], "RPBE": [0.2, 0.8, 5.8, 7.1, 8.0], "bonds_at_the_saddle": "C–H 1.46 Å", "log10_prefactor": 14.1}, {"step": "CH2C* → CHC* + H*", "rev-vdW-DF2": [0.66, 1.44, -0.1, 2.3, 4.0], "r²SCAN+rVV10": [0.58, 1.46, -0.4, 2.0, 3.8], "optB88-vdW": [0.72, 1.5, -0.8, 1.7, 3.5], "RPBE": [0.75, 1.55, -1.3, 1.3, 3.1], "bonds_at_the_saddle": "C–H 1.60 Å", "log10_prefactor": 14.9}, {"step": "CHC* + CH* → CHCHC*", "rev-vdW-DF2": [0.0, 1.27, -0.5, 1.8, 3.4], "r²SCAN+rVV10": [0.08, 1.4, -1.9, 0.7, 2.5], "optB88-vdW": [-0.05, 1.25, -0.3, 2.0, 3.6], "RPBE": [-0.01, 1.27, -0.6, 1.8, 3.4], "bonds_at_the_saddle": "C–C 2.00 Å", "log10_prefactor": 13.0}, {"step": "2 H* → H2*", "times": "9/2", "rev-vdW-DF2": [0.96, 1.01, 4.0, 6.0, 7.3], "r²SCAN+rVV10": [1.18, 1.19, 2.2, 4.4, 6.0], "optB88-vdW": [0.88, 0.95, 4.7, 6.5, 7.8], "RPBE": [0.77, 0.93, 4.9, 6.7, 7.9], "bonds_at_the_saddle": "H–H 0.76 Å", "log10_prefactor": 14.9}, {"step": "H2* → H2(g)", "times": "9/2", "rev-vdW-DF2": [0.05, 0.05, 11.1, 11.0, 11.0], "r²SCAN+rVV10": [0.06, 0.06, 11.0, 10.9, 10.9], "optB88-vdW": [0.06, 0.06, 11.0, 10.9, 10.9], "RPBE": [-0.02, 0.0, 11.8, 11.6, 11.5], "log10_prefactor": 11.4}, {"step": "Ir* → Ir(s)", "reaction_energy_eV": {"rev-vdW-DF2": -1.83, "r²SCAN+rVV10": -1.93, "optB88-vdW": -1.73, "RPBE": -1.72}}]}, {"dose": "O3", "sum": "51/2 O3(g) + 3 CHCHC* → 9 CO2(g) + 51/2 O2(g) + 3 H2O(g) + 9/2 O*", "steps": [{"step": "O3(g) → O3*", "times": "51/2", "rev-vdW-DF2": [-2.67, 0.0, 5.1, 5.0, 5.0], "r²SCAN+rVV10": [-3.07, 0.0, 5.1, 5.0, 5.0], "optB88-vdW": [-2.73, 0.0, 5.1, 5.0, 5.0], "RPBE": [-1.75, 0.0, 5.1, 5.0, 5.0]}, {"step": "O3* → O2* + O*, with no saddle by assumption", "times": "51/2", "note": "Many starts of O3* fell apart as they relaxed on the learned potential PET-MAD, so the simulation lets it split and rejoin with no saddle, beside any path that has one. DFT didn't test that.", "reaction_energy_eV": {"rev-vdW-DF2": -2.21, "r²SCAN+rVV10": -2.34, "optB88-vdW": -2.23, "RPBE": -2.12}}, {"step": "CHCHC* + O* → CCHCHO*", "times": "3", "rev-vdW-DF2": [-0.27, 1.24, 0.0, 2.3, 3.9], "r²SCAN+rVV10": [-0.21, 1.4, -1.7, 0.9, 2.7], "optB88-vdW": [-0.34, 1.2, 0.5, 2.7, 4.2], "RPBE": [-0.44, 1.25, 0.0, 2.3, 3.9], "bonds_at_the_saddle": "C–O 2.19 Å", "log10_prefactor": 13.2}, {"step": "CCHCHO* → CCHCO* + H*", "times": "3", "rev-vdW-DF2": [-0.08, 0.65, 7.9, 8.9, 9.6], "r²SCAN+rVV10": [-0.07, 0.68, 7.5, 8.5, 9.3], "optB88-vdW": [-0.04, 0.71, 7.1, 8.3, 9.1], "RPBE": [-0.16, 0.56, 8.8, 9.6, 10.2], "bonds_at_the_saddle": "C–H 1.46 Å", "log10_prefactor": 14.5}, {"step": "CCHCO* → CHC* + CO*", "times": "3", "rev-vdW-DF2": [-0.43, 0.69, 6.9, 8.1, 8.9], "r²SCAN+rVV10": [-0.61, 0.68, 7.0, 8.2, 9.0], "optB88-vdW": [-0.43, 0.67, 7.1, 8.3, 9.1], "RPBE": [-0.52, 0.69, 6.9, 8.2, 9.0], "bonds_at_the_saddle": "C–C 2.06 Å", "log10_prefactor": 14.2}, {"step": "CHC* + O* → CHCO*", "times": "3", "rev-vdW-DF2": [-0.66, 1.32, -1.1, 1.3, 3.0], "r²SCAN+rVV10": [-0.48, 1.48, -2.9, -0.1, 1.8], "optB88-vdW": [-0.74, 1.29, -0.9, 1.5, 3.2], "RPBE": [-0.95, 1.3, -1.0, 1.5, 3.1], "bonds_at_the_saddle": "C–O 2.00 Å", "log10_prefactor": 12.9}, {"step": "CHCO* → CO* + CH*", "times": "3", "rev-vdW-DF2": [-1.31, 0.41, 9.4, 10.1, 10.6], "r²SCAN+rVV10": [-1.49, 0.37, 9.9, 10.5, 10.9], "optB88-vdW": [-1.3, 0.44, 9.2, 9.9, 10.4], "RPBE": [-1.37, 0.39, 9.6, 10.3, 10.8], "bonds_at_the_saddle": "C–C 1.66 Å", "log10_prefactor": 13.7}, {"step": "O2* → O2(g)", "times": "51/2", "rev-vdW-DF2": [1.59, 1.59, 0.3, 3.2, 5.1], "r²SCAN+rVV10": [1.55, 1.55, 0.8, 3.6, 5.5], "optB88-vdW": [1.61, 1.61, 0.2, 3.0, 5.0], "RPBE": [0.87, 0.87, 8.0, 9.5, 10.5], "log10_prefactor": 17.2}, {"step": "CH* + O* → HCO*", "times": "3", "rev-vdW-DF2": [0.29, 1.7, -4.9, -1.7, 0.5], "r²SCAN+rVV10": [0.35, 1.84, -6.3, -2.9, -0.5], "optB88-vdW": [0.21, 1.69, -4.7, -1.6, 0.6], "RPBE": [0.12, 1.67, -4.5, -1.4, 0.8], "bonds_at_the_saddle": "C–O 1.88 Å", "log10_prefactor": 13.2}, {"step": "HCO* → CO* + H*", "times": "3", "rev-vdW-DF2": [-1.07, 0.51, 8.8, 9.6, 10.2], "r²SCAN+rVV10": [-1.16, 0.61, 7.7, 8.8, 9.5], "optB88-vdW": [-1.07, 0.5, 8.9, 9.7, 10.3], "RPBE": [-1.24, 0.36, 10.4, 10.9, 11.3], "bonds_at_the_saddle": "C–H 1.18 Å", "log10_prefactor": 14.1}, {"step": "CO* + O* → CO2*", "times": "9", "rev-vdW-DF2": [0.8, 1.28, -0.9, 1.5, 3.2], "r²SCAN+rVV10": [0.99, 1.42, -2.3, 0.4, 2.2], "optB88-vdW": [0.75, 1.3, -1.0, 1.4, 3.0], "RPBE": [0.36, 1.35, -1.5, 1.0, 2.7], "bonds_at_the_saddle": "O–C 1.76 Å", "log10_prefactor": 12.8}, {"step": "CO2* → CO2(g)", "times": "9", "rev-vdW-DF2": [0.17, 0.17, 12.3, 12.5, 12.6], "r²SCAN+rVV10": [0.26, 0.26, 11.4, 11.7, 11.9], "optB88-vdW": [0.22, 0.22, 11.8, 12.0, 12.2], "RPBE": [-0.1, 0.0, 13.0, 13.1, 13.1], "log10_prefactor": 14.0}, {"step": "H* + O* → OH*", "times": "3", "rev-vdW-DF2": [0.26, 1.18, 1.0, 3.1, 4.6], "r²SCAN+rVV10": [0.29, 1.33, -0.6, 1.8, 3.5], "optB88-vdW": [0.25, 1.21, 0.7, 2.9, 4.4], "RPBE": [0.2, 1.17, 1.1, 3.2, 4.7], "bonds_at_the_saddle": "O–H 1.43 Å", "log10_prefactor": 13.5}, {"step": "OH* + H* → H2O*", "times": "3", "rev-vdW-DF2": [-0.23, 0.56, 7.7, 8.6, 9.3], "r²SCAN+rVV10": [-0.18, 0.68, 6.4, 7.5, 8.4], "optB88-vdW": [-0.23, 0.57, 7.5, 8.5, 9.2], "RPBE": [-0.38, 0.49, 8.4, 9.3, 9.8], "bonds_at_the_saddle": "O–H 1.48 Å", "log10_prefactor": 13.6}, {"step": "H2O* → H2O(g)", "times": "3", "rev-vdW-DF2": [0.53, 0.53, 10.0, 10.8, 11.3], "r²SCAN+rVV10": [0.7, 0.7, 8.2, 9.3, 10.1], "optB88-vdW": [0.52, 0.52, 10.1, 10.9, 11.4], "RPBE": [0.08, 0.08, 13.0, 13.1, 13.1], "log10_prefactor": 15.5}]}, {"dose": "H2", "sum": "9/2 H2(g) + 9/2 O* → 9/2 H2O(g)", "steps": [{"step": "H2(g) → H2*", "times": "9/2", "rev-vdW-DF2": [-0.05, 0.0, 5.8, 5.7, 5.7], "r²SCAN+rVV10": [-0.06, 0.0, 5.8, 5.7, 5.7], "optB88-vdW": [-0.06, 0.0, 5.8, 5.7, 5.7], "RPBE": [0.02, 0.02, 5.8, 5.7, 5.7]}, {"step": "H2* → 2 H*", "times": "9/2", "rev-vdW-DF2": [-0.96, 0.06, 10.7, 10.8, 10.9], "r²SCAN+rVV10": [-1.18, 0.0, 11.3, 11.3, 11.3], "optB88-vdW": [-0.88, 0.07, 10.6, 10.7, 10.8], "RPBE": [-0.77, 0.16, 9.6, 9.9, 10.1], "bonds_at_the_saddle": "H–H 0.76 Å", "log10_prefactor": 11.3}, {"step": "H* + O* → OH*", "times": "9/2", "values": "as above"}, {"step": "OH* + H* → H2O*", "times": "9/2", "values": "as above"}, {"step": "H2O* → H2O(g)", "times": "9/2", "values": "as above"}]}]}, "competing_reactions": {"fastest_steps_of_each_reactant_and_ligand": {"Ir(CH2CHCH2)3*": [{"step": "Ir(CH2CHCH2)3* → Ir(CH2CHCH2)2* + CH2CHCH2*", "values": "as above"}, {"step": "Ir(CH2CHCH2)3* → Ir(CH2CHCH2)2(CH2CCH2)* + H*", "rev-vdW-DF2": [-2.81, 0.48, 9.4, 10.1, 10.7], "r²SCAN+rVV10": [-3.15, 0.42, 10.0, 10.6, 11.1], "optB88-vdW": [-2.63, 0.5, 9.1, 9.9, 10.5], "RPBE": [-1.61, 0.49, 9.2, 10.0, 10.5], "bonds_at_the_saddle": "C–H 1.83 Å", "log10_prefactor": 14.3}, {"step": "Ir(CH2CHCH2)3* → Ir(CH2CHCH2)2(CH2CHCH)* + H*", "rev-vdW-DF2": [-2.65, 0.33, 9.6, 10.1, 10.5], "r²SCAN+rVV10": [-3.02, 0.24, 10.6, 10.9, 11.2], "optB88-vdW": [-2.44, 0.4, 8.8, 9.5, 10.0], "RPBE": [-1.4, 0.85, 4.1, 5.6, 6.6], "bonds_at_the_saddle": "C–H 1.40 Å", "log10_prefactor": 13.0}, {"step": "Ir(CH2CHCH2)3* → Ir(CH2CHCH2)3(g)", "rev-vdW-DF2": [1.47, 1.47, 2.5, 5.2, 7.1], "r²SCAN+rVV10": [1.8, 1.8, -1.0, 2.3, 4.6], "optB88-vdW": [1.54, 1.54, 1.8, 4.6, 6.6], "RPBE": [-0.05, 0.0, 13.0, 13.1, 13.1], "log10_prefactor": 18.1}], "O3*": [{"step": "O3* → O2* + O*", "note": "Its lowest proposed path had no saddle. Any further barrier is the height of a pose on that path over the lowest one.", "rev-vdW-DF2": [-2.21, 0.0, 12.6, 12.5, 12.5], "r²SCAN+rVV10": [-2.34, 0.0, 12.9, 12.9, 12.8], "optB88-vdW": [-2.23, 0.0, 12.8, 12.8, 12.7], "RPBE": [-2.12, 0.04, 12.0, 12.1, 12.1], "log10_prefactor": 12.5}, {"step": "O3* → O3(g)", "rev-vdW-DF2": [2.67, 2.67, -11.4, -6.6, -3.2], "r²SCAN+rVV10": [3.07, 3.07, -15.6, -10.0, -6.2], "optB88-vdW": [2.73, 2.73, -12.0, -7.1, -3.6], "RPBE": [1.75, 1.75, -1.5, 1.6, 3.7], "log10_prefactor": 16.9}], "H2*": [{"step": "H2* → H2(g)", "values": "as above"}, {"step": "H2* → 2 H*", "values": "as above"}], "CH2CHCH2*": [{"step": "CH2CHCH2* → CH2CCH2* + H*", "rev-vdW-DF2": [-0.05, 0.4, 9.6, 10.1, 10.5], "r²SCAN+rVV10": [-0.11, 0.35, 10.1, 10.6, 10.9], "optB88-vdW": [0.02, 0.51, 8.5, 9.2, 9.7], "RPBE": [0.02, 0.49, 8.7, 9.4, 9.8], "bonds_at_the_saddle": "C–H 1.49 Å", "log10_prefactor": 13.6}, {"step": "CH2CHCH2* → CH2CHCH* + H*", "values": "as above"}, {"step": "CH2CHCH2* + O* → CH2CHCH* + OH*", "rev-vdW-DF2": [0.15, 1.38, -0.7, 1.7, 3.3], "r²SCAN+rVV10": [0.11, 1.49, -1.8, 0.7, 2.5], "optB88-vdW": [0.23, 1.42, -1.1, 1.3, 3.0], "RPBE": [0.19, 1.42, -1.0, 1.3, 3.0], "bonds_at_the_saddle": "C–H 1.43 Å, H–O 1.19 Å", "log10_prefactor": 13.8}]}, "the_precursor_alone": {"about": "One dose and purge of the precursor on the clean face at 400 °C, in rev-vdW-DF2's simulation.", "gases_given_off_less_taken_up_per_nm2": {"H2(g)": 6.5, "Ir(CH2CHCH2)3(g)": -1.4, "C2H2(g)": 1.1}, "left_on_each_nm2": {"CHCHC*": 2.8, "C*": 0.86, "CH*": 0.49, "C2*": 0.38, "CHC*": 0.086}, "one_of_its_routes": "Ir(CH2CHCH2)3(g) → Ir(s) + 3 CHCHC* + 9/2 H2(g)", "steps": [{"step": "Ir(CH2CHCH2)3(g) → Ir(CH2CHCH2)3*", "values": "as above"}, {"step": "Ir(CH2CHCH2)3* → Ir(CH2CHCH2)2* + CH2CHCH2*", "values": "as above"}, {"step": "Ir(CH2CHCH2)2* → Ir(CH2CHCH2)(CH2CHCH)* + H*", "values": "as above"}, {"step": "Ir(CH2CHCH2)(CH2CHCH)* → Ir(CH2CHCH2)* + CH2CHCH*", "values": "as above"}, {"step": "Ir(CH2CHCH2)* → Ir(CH2CHCH)* + H*", "rev-vdW-DF2": [0.27, 0.88, 4.0, 5.5, 6.5], "r²SCAN+rVV10": [0.2, 0.84, 4.5, 5.8, 6.8], "optB88-vdW": [0.33, 0.98, 3.0, 4.6, 5.7], "RPBE": [0.59, 1.18, 0.8, 2.8, 4.2], "bonds_at_the_saddle": "C–H 1.45 Å", "log10_prefactor": 13.2}, {"step": "Ir(CH2CHCH)* → Ir* + CH2CHCH*", "rev-vdW-DF2": [0.17, 0.84, 3.4, 4.9, 6.0], "r²SCAN+rVV10": [0.16, 0.88, 3.0, 4.6, 5.7], "optB88-vdW": [0.22, 0.88, 3.0, 4.6, 5.7], "RPBE": [0.46, 1.17, 0.0, 2.1, 3.6], "bonds_at_the_saddle": "Ir–C 2.78 Å", "log10_prefactor": 12.3}, {"step": "CH2CHCH2* → CH2CCH2* + H*", "values": "as above"}, {"step": "CH2CCH2* → CH2CCH* + H*", "values": "as above"}, {"step": "CH2CHCH* → CH2CHC* + H*", "times": "2", "values": "as above"}, {"step": "CH2CCH* → CH2C* + CH*", "values": "as above"}, {"step": "CH2CHC* → CHCHC* + H*", "times": "2", "values": "as above"}, {"step": "CH2C* → CHC* + H*", "values": "as above"}, {"step": "CHC* + CH* → CHCHC*", "values": "as above"}, {"step": "2 H* → H2*", "times": "9/2", "values": "as above"}, {"step": "H2* → H2(g)", "times": "9/2", "values": "as above"}, {"step": "Ir* → Ir(s)", "values": "as above"}]}, "by_thermodynamics": {"about": "Each reactant's most favourable overall reaction by itself or with the film, whatever its rate, among the calculated solids and this network's gases, by rev-vdW-DF2's free energy at 300 °C.", "Ir(CH2CHCH2)3": {"reaction": "Ir(CH2CHCH2)3(g) → Ir(s) + 21/4 C(s) + 15/4 CH4(g)", "electronic energy, and free energy at 200, 300 and 400 °C with each gas at 1 bar, in eV": {"rev-vdW-DF2": [-5.59, -7.32, -7.64, -7.96], "r²SCAN+rVV10": [-5.74, -7.47, -7.79, -8.11], "optB88-vdW": [-5.63, -7.36, -7.69, -8.0], "RPBE": [-5.03, -6.76, -7.09, -7.4]}, "agreement": "The functionals agree on the sign at 300 °C, where they differ by up to 0.70 eV, or 9% of its mean size."}, "O3": {"reaction": "3/2 Ir(s) + O3(g) → 3/2 IrO2(s)", "electronic energy, and free energy at 200, 300 and 400 °C with each gas at 1 bar, in eV": {"rev-vdW-DF2": [-5.52, -4.38, -4.16, -3.93], "r²SCAN+rVV10": [-6.27, -5.12, -4.9, -4.68], "optB88-vdW": [-5.96, -4.81, -4.59, -4.37], "RPBE": [-4.19, -3.04, -2.82, -2.6]}, "agreement": "The functionals agree on the sign at 300 °C, where they differ by up to 2.08 eV, or 51% of its mean size."}, "H2": "none"}, "decomposition_in_the_gas": {"method": "Single points in Gaussian bases in our DFT code, on PBE0-D3(BJ) structures, for the single steps that a search with the learned potential OrbMol-v2 found likeliest. Saddles have transition-state theory's rates, and bonds that break without one a ceiling, from rejoining at every collision. The rates are for 10 Pa of the vapour in 100 Pa of N2, and are forward ones alone, so less is lost where the products rejoin. Surfaces, chains and routes of several steps aren't counted, and can be far faster. Against 5 measured rates of silanes' and aluminium alkyls' eliminations at high pressure, the rates were off by a mean factor of 18.1 in ωB97M-V, 19.8 in PBE0-D3(BJ) and 86.0 in r²SCAN-D4. As free-energy barriers, in ωB97M-V, 8 differences between them of over 0.2 eV (0.68 on average) were 29% off, and 100% had the right sign. So ωB97M-V missed our pass mark (tenfold, with differences under 50% off and 85% right in sign). No transition metal's rate was checked, nor the slowing at low pressure. These rates aren't in the simulation.", "Ir(CH2CHCH2)3": {"no_result": "It isn't given here."}, "O3": {"fastest_at_400_°C": "O3 → O2 + O", "log10 of a ceiling on the calculated channels' forward rate per second at 200, 300 and 400 °C": {"ωB97M-V": [0.5, 1.8, 2.7], "PBE0-D3(BJ)": [0.5, 1.8, 2.7], "r²SCAN-D4": [-1.4, 0.2, 1.4], "ωB97M(2)": [0.3, 1.6, 2.5], "CCSD(T)": [-1.6, 0.1, 1.3]}}, "H2": {"fastest_at_400_°C": "H2 → 2 H", "log10 of a ceiling on the calculated channels' forward rate per second at 200, 300 and 400 °C": {"ωB97M-V": [-39.8, -31.6, -25.8], "PBE0-D3(BJ)": [-38.0, -30.1, -24.5], "r²SCAN-D4": [-39.4, -31.3, -25.6], "ωB97M(2)": [-39.8, -31.6, -25.8], "CCSD(T)": [-40.2, -31.9, -26.1]}}}}, "simulated_growth": {"about": "Simulated every 25 °C. Growth is the metal's atoms a nm² in the last cycle, and counts from 0.15. It's unlimited, as in chemical vapour deposition, if it's over 30 or if a dose of the precursor by itself still deposits over a quarter as much after 200 to 1,900 s of it, on the shared steps, which lack any traps or routes that this cycle's add. That deposit may then still be changing, by tenfold or more. What one reactant deposits otherwise is named at about that share, and etching is a net loss of the metal. Such rates assume an endless supply of gas. Self-limited growth needn't be saturated, since the cycle may clear the residues that stop a reactant by itself. A window is where growth is self-limited, the metal's share of the deposit is within 9 at.% of the film's, the precursor doesn't go on depositing with its residues, and no foreign solid is named. One is named only if it's favoured at the end of every dose (in unlimited growth, of the precursor's), among the elements and the incomplete set of compounds, nearly all binary, that were calculated. The face also has to hold over one atom a nm² of each of its foreign elements, even if only in whole ligands, so a solid may be favoured within a window too. Of several, the one that gains most for each of its atoms is named, though another may be more stable. Wherever growth passed those tests as self-limited, up to five cycles were also run with the precursor's dose 100 times as long, and likewise with that of any co-reactant with Al or Zn. The precursor's part of a deposit is its metal, and that co-reactant's is all the rest. Unless that part was then under 4.5 atoms a nm², or under 7.5 times the usual growth, whole runs followed with the dose 10 and 100 times as long, and one that swings gives its mean. A rise from one length to the next is steep if each usual dose's length adds over 0.15 atoms a nm², and over a quarter of the usual growth. Growth doesn't count as self-limited where that part passes 45 atoms a nm² (80 for the precursor on a metal, with a co-reactant of Si or B, or with one of Al or Zn where the precursor alone deposits under 0.15) with or after a steep rise, even if it then levels off. Where the hundredfold dose gave under 45, but over 13.5 and over 22.5 times the usual growth, a dose 1,000 times as long was run too, which counts only if its own rise is steep. All those runs start from the clean face, which a longer dose can poison sooner, so a rise can be missed. The amounts are given up to 400 °C, and not for the further runs. All four functionals put every checked deposition from a halide, a carbonyl or RuO4 too far uphill, by about half of its enthalpy's mean size, so a lack of growth, or etching, may be false even where they agree.", "doubt": "As the precursor lands, a ligand already lets go of much of its hold on the metal, so its binding includes that, and its first barriers aren't those of the whole molecule. Whether a search finds such a form is partly chance, and can make similar precursors' binding differ by over 2 eV. The precursor's carbon has no sink in the model's main runs, so any that stays shuts the face, and limits the growth by assumption. A lack of deposition by the precursor alone, or a window's upper end, is therefore no sign that it's stable. In the other limit, if its carbon can also become graphite with no barrier, which may be too easy, the precursor alone first goes on depositing at 200 °C in rev-vdW-DF2. Only bare C atoms and chains become graphite, so any other fragments can jam the face, and delay that by over 100 K. IrO2 or IrO3 leaves as fast as its vapour pressure in the model allows at 325 to 350 and 425 to 650 °C in rev-vdW-DF2; 500 to 650 °C in r²SCAN+rVV10; 325 to 650 °C in optB88-vdW. That rate is an upper bound, and the pressure can be several powers of ten off, so any etching, onset or end of growth there is unsure. Up to 400 °C the film is etched as IrO3 in only some functionals (400 °C in rev-vdW-DF2; 400 °C in optB88-vdW; 50 to 400 °C in RPBE), so that may be their error. At 50 °C that gas's vapour pressure is about 1e-21 Pa in rev-vdW-DF2, 1e-30 Pa in r²SCAN+rVV10, 1e-22 Pa in optB88-vdW and 1e2 Pa in RPBE.", "rev-vdW-DF2": {"°C": [100, 150, 200, 250, 300, 350, 400], "Ir in a cycle": [0.66, 0.93, 1.3, 1.3, 1.3, 1.1, -0.49], "Ir from the precursor alone, with no sink for its carbon": [0, 0, 0.0084, 0.017, 0.035, 0.084, 0.23], "Ir from the precursor alone, if its residues can form solids, and its carbon graphite, with no barrier": [0, 0, 2.0, 4.4, 37, 570, 6700], "atoms a nm² in a cycle with longer doses of Ir(CH2CHCH2)3": {"350 °C": {"times as long": [1, 10, 100], "Ir": [1.1, 1.8, 8.4]}, "375 °C": {"times as long": [1, 10, 100], "Ir": [0.96, 2.0, 12]}}, "still_changing_in_the_last_cycle": "75 to 100 °C", "earlier_cycles_that_did_grow_where_the_last_doesn't,_if_ten_or_more": {"50 °C": 18, "75 °C": 63, "125 °C": 28}, "C left in broken ligands by its first dose": [9.0, 12, 12, 12, 12, 11, 10], "at_75_°C_where_the_cycles_give_no_growth": {"left_on_each_nm2": {"CH3CO*": 5.7, "O*": 2.5, "H*": 0.86}}}, "r²SCAN+rVV10": {"outcomes": {"50 to 75 °C": "no growth of Ir", "100 to 300 °C": "self-limited growth", "325 to 600 °C": "unlimited growth, with solid C favoured", "625 to 650 °C": "etching"}, "°C": [100, 150, 200, 250, 300, 350, 400], "Ir in a cycle": [0.27, 1.2, 1.6, 1.5, 1.8, 2.0, 2.3], "Ir from the precursor alone, with no sink for its carbon": [0.028, 0, 0, 0.026, 0.2, 0.69, 1.1], "Ir from the precursor alone, if its residues can form solids, and its carbon graphite, with no barrier": [0.028, 0, 0, 1.7, 4.9, 49, 570], "atoms a nm² in a cycle with longer doses of Ir(CH2CHCH2)3": {"300 °C": {"times as long": [1, 10, 100], "Ir": [1.8, 3.5, 20]}}, "still_changing_in_the_last_cycle": "100 to 125 °C", "earlier_cycles_that_did_grow_where_the_last_doesn't,_if_ten_or_more": {"50 °C": 14, "75 °C": 19}, "C left in broken ligands by its first dose": [8.7, 12, 13, 12, 12, 12, 12], "at_75_°C_where_the_cycles_give_no_growth": {"left_on_each_nm2": {"H*": 7.4, "CH3CO*": 5.8, "O*": 3.1}, "most_limiting_step": "None was confirmed. Making CCHCO* → CHC* + CO* ten times faster both ways raises the growth a few cycles later from 0.00011 to 0.0005, the most of 41 tried that pile up no residue, but that gain fades. Over the last 20 of 200 more cycles the mean growth is 9e-05 with that haste, and 8.2e-05 without. No other step was followed so long."}}, "optB88-vdW": {"outcomes": {"50 °C": "self-limited growth", "75 to 125 °C": "no growth of Ir", "150 to 350 °C": "self-limited growth", "375 °C": "unlimited growth, with solid C favoured", "400 to 650 °C": "etching"}, "°C": [100, 150, 200, 250, 300, 350, 400], "Ir in a cycle": [0, 0.35, 1.3, 1.3, 1.3, 1.2, -0.43], "Ir from the precursor alone, with no sink for its carbon": [0, 0, 0, 0.0094, 0.035, 0.14, 0.59], "Ir from the precursor alone, if its residues can form solids, and its carbon graphite, with no barrier": [0, 0.0062, 0.85, 4.1, 30, 450, 5000], "atoms a nm² in a cycle with longer doses of Ir(CH2CHCH2)3": {"350 °C": {"times as long": [1, 10, 100], "Ir": [1.2, 2.3, 12]}}, "still_changing_in_the_last_cycle": "50 °C", "earlier_cycles_that_did_grow_where_the_last_doesn't,_if_ten_or_more": {"75 °C": 18, "100 °C": 21}, "C left in broken ligands by its first dose": [8.8, 12, 12, 12, 12, 11, 9.3]}, "RPBE": {"outcomes": {"50 to 650 °C": "etching"}, "°C": [100, 150, 200, 250, 300, 350, 400], "Ir in a cycle": [-1.5, -6200000, -5800000, -5500000, -5300000, -5100000, -4900000], "Ir from the precursor alone, with no sink for its carbon": [0, 0, 0, 0, 0, 0, 0], "Ir from the precursor alone, if its residues can form solids, and its carbon graphite, with no barrier": [0, 0, 0, 0, 0, 0, 0], "C left in broken ligands by its first dose": [0, 0, 0, 0, 0, 0.0058, 0.012]}, "rev-vdW-DF2, if every adsorbate crowds every other": {"50 to 200 °C": "no growth of Ir, with solid IrO2 favoured", "225 to 375 °C": "self-limited growth", "400 °C": "no growth of Ir", "425 to 650 °C": "etching"}}, "one_simulated_cycle": {"about": "Cycle 3 of rev-vdW-DF2's simulation at 250 °C, on each nm². Only the largest amounts are given.", "doses": [{"dose": "Ir(CH2CHCH2)3", "gases_given_off_less_taken_up": {"H2(g)": 5.6, "Ir(CH2CHCH2)3(g)": -1.3, "CH2CCH2(g)": 0.077, "C2H2(g)": 0.015}, "left_after_its_purge": {"CHCHC*": 3.5, "CH*": 0.98}}, {"dose": "O3", "gases_given_off_less_taken_up": {"O2(g)": 1400000, "O3(g)": -950000, "CO2(g)": 12, "H2O(g)": 3.7, "H2(g)": 0.3}, "left_after_its_purge": {"O*": 11, "IrO3*": 0.054}}, {"dose": "H2", "gases_given_off_less_taken_up": {"H2(g)": -11, "H2O(g)": 11}, "left_after_its_purge": {}}]}, "simulated_window_up_to_400_°C": {"rev-vdW-DF2": "100 and 150 to 375 °C", "r²SCAN+rVV10": "100 to 300 °C", "optB88-vdW": "50 and 150 to 350 °C", "RPBE": "none", "agreement": "The functionals disagree on whether there is one.", "rev-vdW-DF2, if every adsorbate crowds every other": "225 to 375 °C", "rev-vdW-DF2, if the steps whose tops weren't found have no barrier": "100 and 150 to 375 °C", "what the precursor's own deposition leaves of each window if its carbon can also become graphite with no barrier": {"rev-vdW-DF2": "100 and 150 to 175 °C", "r²SCAN+rVV10": "100 to 225 °C", "optB88-vdW": "50 and 150 to 175 °C"}, "caveat": "Within rev-vdW-DF2's window, a long dose of the precursor by itself favours solid C. It might go on decomposing on that solid, which the model can't show, so a real window may end far lower.", "solids_within_a_cycle": "At 250 °C rev-vdW-DF2 favours solid C after Ir(CH2CHCH2)3, by 1.07 eV an atom; and IrO2 after O3, by 1.05 eV an atom. The model keeps such atoms on top, for another dose to remove, so a real film may be less pure, or that solid."}}